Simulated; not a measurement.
{"formula": "Mg2Ir2Al", "space_group": "Immm", "property": "relaxed structure and formation energy", "method": {"name": "r²SCAN", "program": "our DFT code", "known_error": "On alloys and other crystals with few anions or none in our tests, it missed measured formation enthalpies by 0.05 eV per atom and volumes by 1.5% on average. Its competing phases and elements may have used any of our builds. Put on one zero, their energies agreed within 0.13 meV per atom in nine of ten, but about one magnetic run in fifty ended in another state."}, "notes": ["A learned potential took the relaxation's first steps, and DFT finished it. No distortion of lower symmetry was looked for, except any that an order of spins or orbitals brings, so the crystal may be unstable against one.", "The values with spin–orbit coupling rest on a further run, with no atom moved. All the others leave it out. In our tests on six compounds, our DFT code and VASP differed by 0.01 eV per atom on average in the coupling's effect on the formation energy.", "The hull is built from a list of measured and predicted phases of these elements, in the same method. Most of those were relaxed by a learned potential and then loosely by DFT, which in a few left the potential's cell as it was.", "In our tests the cohesive energies of 22 transition metals missed by 0.4 eV per atom on average, and a compound carries its elements' errors in proportion.", "The states at the Fermi level are averaged over about 0.1 eV.", "The formation energy is relative to hcp Mg, fcc Ir and fcc Al.", "Our list of phases has no other structure of this formula, so none was compared."], "values": {"formation_energy_eV_per_atom": -0.561, "energy_above_hull_meV_per_atom": 115, "cohesive_energy_eV_per_atom": 4.81, "band_gap_eV": 0.0, "states_at_fermi_level_per_eV_per_atom": 0.34, "unenhanced_sommerfeld_coefficient_mJ_per_K2_per_mol_of_atoms": 0.8, "density_g_per_cm3": 9.1, "volume_Å3_per_atom": 16.8, "magnetic_order": "none", "formation_energy_with_spin_orbit_eV_per_atom": -0.546, "band_gap_with_spin_orbit_eV": 0.0, "states_at_fermi_level_with_spin_orbit_per_eV_per_atom": 0.4, "dimensions_of_bonding": 3, "is_polar": false, "nearest_neighbours_Å": {"Ir–Al": 2.45, "Mg–Ir": 2.77}, "neighbours": {"Mg": "6 Ir (2 at 2.77 and 4 at 2.80 Å), 4 Al (2 at 3.02 and 2 at 3.21 Å) and 5 Mg (1 at 3.15 and 4 at 3.47 Å)", "Ir": "2 Al at 2.45 Å, 2 Ir at 2.57 and 3.02 Å and 6 Mg (2 at 2.77 and 4 at 2.80 Å)", "Al": "4 Ir at 2.45 Å and 8 Mg (4 at 3.02 and 4 at 3.21 Å)"}, "shortest_distances_of_other_pairs_Å": {"Al–Al": 3.86}, "lowest_mixture_of_other_formulas": [{"formula": "MgIr3Al2", "space_group": "Cmmm", "share_of_atoms": 0.6, "formation_energy_eV_per_atom": -0.892, "structure_is_by_analogy": true}, {"formula": "Mg3Ir", "space_group": "P6_3cm", "share_of_atoms": 0.4, "formation_energy_eV_per_atom": -0.35, "structure_is_from": "the Materials Project"}], "energy_above_that_mixture_meV_per_atom": 115}, "structure": {"cell": {"a": 3.856, "b": 5.584, "c": 7.8}, "sites": [["Mg", "4i", 0, 0, 0.298], ["Ir", "4g", 0, 0.2702, 0], ["Al", "2b", 0, 0.5, 0.5]], "relaxed_in": "r²SCAN", "before_relaxation": {"source": "a calculated one from the Alexandria database", "space_group": "Immm", "cell": {"a": 3.883, "b": 5.638, "c": 7.842}, "sites": [["Mg", "4i", 0, 0, 0.2979], ["Ir", "4g", 0, 0.2704, 0], ["Al", "2b", 0, 0.5, 0.5]]}}, "notes_on_the_results": {"notes": ["No lower state came from starting with parallel spins."]}, "run_times": {"relaxation_and_ground_state": ["The learned potential PET-MAD, first guess at the structure, which DFT may not use (5 atoms): 13 s on 4 vCPUs (AMD EPYC).", "Our DFT code, r²SCAN single point, 5 runs (5 atoms): from 8 s (96 k-points, spin-polarised) to 20 s (1,215 k-points) on 4 vCPUs (Intel Xeon), summing to 68 s.", "Our DFT code, r²SCAN relaxation (5 atoms, 576 k-points, 5 steps): 14 s on 4 vCPUs (Intel Xeon).", "Our DFT code, r²SCAN relaxation (5 atoms, 1,215 k-points, 4 steps): 9 s on 16 vCPUs (Intel Xeon).", "Our DFT code, r²SCAN single point with band energies (5 atoms, 576 k-points, bands at 356 k-points): 19 s on 4 vCPUs (Intel Xeon).", "Our DFT code, r²SCAN single point with density of states (5 atoms, 288 k-points, 2,304-point k-mesh for the density of states): 11 s on 4 vCPUs (Intel Xeon).", "Our DFT code, r²SCAN+SOC single point with density of states (5 atoms, 288 k-points, 2,304-point k-mesh for the density of states): 14 s on 16 vCPUs (Intel Xeon).", "Together these used 14 vCPU-minutes."]}}